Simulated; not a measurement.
{"material": "Hf0.5Zr0.5O2 with Sc on 6.25% of the cation sites and compensating vacancies on 1.56% of the O sites, as a (001) film at +2% biaxial strain", "series": ["Hf0.5Zr0.5O2 with 2 X on cation sites and 1 anion vacancy, in a cell of 32 formula units, as a (001) film at +2% strain: the element X changes", "Hf0.5Zr0.5O2 with 2 Sc on cation sites and 1 anion vacancy, in a cell of 32 formula units, as a (001) film: the strain changes", "Fluorite oxides with 2 Sc on cation sites and 1 anion vacancy, in a cell of 32 formula units, as a (001) film at +2% strain: the host changes", "Hf0.5Zr0.5O2 with 2n Sc on cation sites and n anion vacancies, in a cell of 32 formula units, as a (001) film at +2% strain: the number n changes"], "method": "Plane-wave PAW DFT in our DFT code, with static nuclei, in a neutral periodic cell of 32 formula units, Hf15Zr15Sc2O63. Structures were searched with the learned potential PET-MAD, which also proposed the steps, and relaxed on r²SCAN+rVV10's forces at the k-point (¼, ¼, ¼). Values in r²SCAN, PBEsol and LDA are each relaxed again in that functional, on its own lattice, and HSE06's are single points on the r²SCAN+rVV10 structures. Energies, gaps and charges are taken on four k-points that include Γ, after a search for lower electronic states, which also tries spin in the main method, and in the others if the gap is narrow. A gap is between the last filled and the first empty level there, a defect's included. The smooth cutoff is centred at 570 eV, or 510 eV in HSE06. The film is a bulk cell with no surfaces, whose plane is held at this strain from the same composition's stress-free polar phase (positive is tensile). It can stretch and shear out of that plane. The polar phase's long axis is a, its polar and spacer layers alternate along b, and its polar axis is c. Space groups are those of the pure oxides. The starting state was tested for a plateau by relaxing its atoms further, towards 0.001 eV/Å, and then its cell if they moved, and any fall of over 0.5 meV per formula unit was kept. The reversed states and any minimum on a route weren't tested so. The cations are in one fixed quasi-random arrangement. Coordinations are Hoppe's effective ones, with their weighted bond lengths. The dopants' and vacancies' sites aren't searched again in the reversed state, so it can differ in energy. Uniform reversal is a climbing elastic band on which the rows of anions along c are held in step, as is the ions' net shift along a and b. The atoms are otherwise free. A barrier is its top over the starting state. That top wasn't tested for a second unstable direction, so a lower way may lie beside it. The polarisation is half the charge that a reversal moves along c, by Berry phases. Those phases, and the images' and the reversed state's energies, are at (¼, ¼, ¼). The steepest slope is the field along c at which the band's own path would run downhill throughout. Nothing is relaxed in a field, so it only estimates the intrinsic coercive field. Real films switch by nuclei and moving walls, at lower fields. The free path holds no atoms, and its barrier depends on the cell's size. It was searched with PET-MAD, on which its way between the saddles rests. The other methods have only the saddle that is highest in the main one.", "known_errors": ["The checks against measurements give mean differences, for r²SCAN+rVV10 unless another method is named. Our marks were set beforehand. A value's is in brackets, and changes between compositions or stresses have to be within 50% of their size, with 80% going the right way.", "The polarisation by the tetragonal route, against spontaneous ones inferred from Y-doped HfO2 films: 12% off on 3 values (mark 20%). This met our marks.", "That polarisation, against √3 times the remanent one of (111) HfO2 films with Ce, Y or Zr: 2.1 times as large on 5 values (mark 20%); the changes are 46% off; 2 of 2 go the right way. This missed our marks. A remanent value counts only the part of a film that is polar and switches.", "The steepest slope of a uniform reversal's energy against its polarisation, on the route where it's least, against the coercive fields along c of (111) HfO2 films with Ce, Y or Zr: 7.7 times as large on 5 values (mark 50%). This missed our marks. Films switch by nuclei and moving walls.", "Barriers have no measured values. Other dopants weren't checked, nor the effects of vacancies or strain.", "VASP's r²SCAN+rVV10 differs by 4% on 22 barriers (of 74 meV per formula unit on average).", "In undoped crystals, on 24 barriers (of 106 meV per formula unit on average), the differences from the RPA are 5% for r²SCAN+rVV10, 7% for r²SCAN, 5% for PBEsol, 9% for LDA and 12% for HSE06.", "The free path is searched twice, the second time harder, and the lower sound one is kept. ", "Our DFT code warns that the Berry phases' mesh is coarse, but 2×2×4 k-points changed 15 polarisations by 0.3% at most.", "Another quasi-random arrangement of the dopants changed 48 uniform barriers by 11% on average, and 37 meV per formula unit at most."], "doubts": ["Some of these results are doubtful; see the notes after them."], "starting_state": {"r²SCAN+rVV10": {"a_b_c_A": [5.346, 5.141, 5.016], "angles_deg": [89.8, 89.8, 90.0], "volume_per_cation_site_A3": 34.46, "by_element": {"Sc": {"coordination": 6.0, "bond_A": 2.147, "bader_charge_e": 2.12}, "Hf": {"coordination": 6.6, "bond_A": 2.141, "bader_charge_e": 2.73}, "Zr": {"coordination": 6.5, "bond_A": 2.153, "bader_charge_e": 2.69}, "O": {"coordination": 3.4, "bond_A": 2.147, "bader_charge_e": -1.36}}, "mean_anion_shifts_from_fluorite_A": {"tetragonal_along_a": 0.366, "polar_along_c": 0.252, "antipolar_along_c": 0.258}, "mean_stress_in_the_plane_GPa": 8.2}, "gap_eV": {"r²SCAN+rVV10": 3.85, "HSE06": 5.0}}, "uniform_reversal": {"by the tetragonal structure": {"motion": "The threefold oxygens go back through their fluorite sites, and the same layers end polar.", "barrier_meV_per_formula_unit": {"r²SCAN+rVV10": 38.5, "LDA": 44.3, "HSE06": 25.3}, "HSE06_along_the_band": {"about": "The r²SCAN+rVV10 top is image 11, where the start is 0. HSE06 was run on each inner image whose r²SCAN+rVV10 energy over the start is positive and exceeds 80% of HSE06's at that top, and its highest counts as its top. Its own path wasn't relaxed.", "energy_by_image_meV_per_formula_unit": {"10": 19.2, "11": 25.3, "12": 19.1, "13": 11.6, "14": 13.2, "20": 5.5, "22": 15.6, "23": 15.3}}, "polarisation_uC_per_cm2": {"r²SCAN+rVV10": 43.2, "r²SCAN": 40.6, "PBEsol": 43.9, "LDA": 47.1}, "reversed_state's_energy_meV_per_formula_unit": {"r²SCAN+rVV10": 6.6, "r²SCAN": 7.0, "PBEsol": 6.2, "LDA": 5.9}, "no_field": "In r²SCAN+rVV10, r²SCAN, PBEsol and LDA the band takes another way, or is too irregular for one.", "r²SCAN+rVV10": {"tetragonal_minimum": "a distorted one, in which only 19% of the Hf and Zr that could have eight bonds keep them", "note": "A structure on the way lies below both polar states, so they're only metastable against it.", "anions'_mean_travel_against_the_cations_A": 0.504, "effective_charge_of_an_anion_over_that_travel_e": -1.87, "images": {"charge_switched_uC_per_cm2": [0.0, 4.7, 9.9, 15.6, 17.7, 26.1, 35.5, 42.3, 41.1, 40.4, 40.0, 39.5, 36.1, 33.9, 39.2, 46.0, 49.5, 50.6, 53.4, 58.1, 64.6, 72.2, 74.6, 77.8, 81.9, 86.4], "energy_meV_per_formula_unit": [0.0, 10.2, 19.3, 6.7, -1.9, 0.1, -22.4, -33.8, -9.2, 16.0, 33.1, 38.3, 32.1, 25.6, 27.5, 19.7, 5.5, -5.4, -2.1, 13.1, 20.4, 16.0, 24.2, 22.2, 14.8, 6.6], "largest_force_left_eV_per_A": 0.08}}, "top": {"r²SCAN+rVV10": {"a_b_c_A": [5.346, 5.141, 5.078], "angles_deg": [90.6, 95.6, 90.0], "volume_per_cation_site_A3": 34.72, "by_element": {"Sc": {"coordination": 5.8, "bond_A": 2.122, "bader_charge_e": 2.12}, "Hf": {"coordination": 5.9, "bond_A": 2.105, "bader_charge_e": 2.72}, "Zr": {"coordination": 6.0, "bond_A": 2.123, "bader_charge_e": 2.69}, "O": {"coordination": 3.0, "bond_A": 2.116, "bader_charge_e": -1.35}}, "mean_anion_shifts_from_fluorite_A": {"tetragonal_along_a": 0.356, "polar_along_c": 0.017, "antipolar_along_c": 0.052}, "mean_stress_in_the_plane_GPa": 3.7}, "gap_eV": {"r²SCAN+rVV10": 4.53, "HSE06": 5.7}}}, "with the layers changing roles": {"motion": "The spacer layers turn polar as the polar ones turn into spacers. Halfway is the Pbcn structure, or the tetragonal one where the antipolar shift vanishes.", "barrier_meV_per_formula_unit": {"r²SCAN+rVV10": 18.3, "r²SCAN": 12.0, "PBEsol": 16.1, "LDA": 23.6, "HSE06": 10.3}, "HSE06_along_the_band": {"about": "The r²SCAN+rVV10 top is image 4, where the start is 0. HSE06 was run on each inner image whose r²SCAN+rVV10 energy over the start is positive and exceeds 80% of HSE06's at that top, and its highest counts as its top. Its own path wasn't relaxed.", "energy_by_image_meV_per_formula_unit": {"2": 7.2, "3": 9.8, "4": 10.3, "5": 1.1, "15": -1.5, "16": 3.3, "17": 5.9, "18": 5.2}}, "polarisation_uC_per_cm2": {"r²SCAN+rVV10": 42.8, "r²SCAN": 40.1, "PBEsol": 43.4, "LDA": 46.9}, "steepest_slope_as_a_field_there_and_back_MV_per_cm": {"r²SCAN+rVV10": [26.5, 23.6], "r²SCAN": [27.9, 24.6], "PBEsol": [29.6, 24.9], "LDA": [29.6, 25.5]}, "reversed_state's_energy_meV_per_formula_unit": {"r²SCAN+rVV10": 5.9, "r²SCAN": 4.9, "PBEsol": 6.8, "LDA": 8.4}, "antipolar_shift_near_halfway_A": {"r²SCAN+rVV10": 0.26, "r²SCAN": 0.26, "PBEsol": 0.26, "LDA": 0.25}, "r²SCAN+rVV10": {"note": "A structure on the way lies below both polar states, so they're only metastable against it.", "anions'_mean_travel_against_the_cations_A": 0.499, "effective_charge_of_an_anion_over_that_travel_e": -1.88, "images": {"charge_switched_uC_per_cm2": [0.0, 3.0, 5.9, 8.4, 10.6, 16.0, 18.5, 24.3, 31.0, 37.5, 42.5, 47.9, 51.7, 56.8, 62.5, 69.6, 73.3, 77.3, 81.4, 85.6], "energy_meV_per_formula_unit": [0.0, 4.3, 12.1, 16.6, 18.3, 11.3, -2.0, -2.3, -6.3, -26.4, -51.0, -51.4, -29.9, -7.3, 7.2, 10.1, 13.6, 13.5, 9.2, 5.9], "largest_force_left_eV_per_A": 0.07}}, "top": {"r²SCAN+rVV10": {"a_b_c_A": [5.346, 5.141, 5.046], "angles_deg": [89.8, 92.3, 90.0], "volume_per_cation_site_A3": 34.64, "by_element": {"Sc": {"coordination": 5.8, "bond_A": 2.127, "bader_charge_e": 2.12}, "Hf": {"coordination": 6.3, "bond_A": 2.121, "bader_charge_e": 2.73}, "Zr": {"coordination": 6.3, "bond_A": 2.141, "bader_charge_e": 2.69}, "O": {"coordination": 3.2, "bond_A": 2.132, "bader_charge_e": -1.36}}, "mean_anion_shifts_from_fluorite_A": {"tetragonal_along_a": 0.381, "polar_along_c": 0.192, "antipolar_along_c": 0.255}, "mean_stress_in_the_plane_GPa": 5.4}, "gap_eV": {"r²SCAN+rVV10": 3.99, "HSE06": 5.13}}}, "across the cation planes": {"motion": "The threefold oxygens go on through a plane of cations, by the Pbcm structure. That moves charge the opposite way to the other two routes.", "barrier_meV_per_formula_unit": {"r²SCAN+rVV10": 153.7, "r²SCAN": 170.1, "PBEsol": 153.6, "LDA": 143.5, "HSE06": 188.4}, "polarisation_uC_per_cm2": {"r²SCAN+rVV10": 69.2, "r²SCAN": 71.2, "PBEsol": 68.9, "LDA": 67.4}, "steepest_slope_as_a_field_there_and_back_MV_per_cm": {"r²SCAN+rVV10": [16.4, 15.9], "r²SCAN": [17.3, 17.0], "PBEsol": [16.4, 16.1], "LDA": [16.3, 16.0]}, "reversed_state's_energy_meV_per_formula_unit": {"r²SCAN+rVV10": 2.9, "r²SCAN": 2.9, "PBEsol": 2.6, "LDA": 2.3}, "r²SCAN+rVV10": {"anions'_mean_travel_against_the_cations_A": 0.729, "effective_charge_of_an_anion_over_that_travel_e": -2.08, "images": {"charge_switched_uC_per_cm2": [0.0, 8.2, 19.3, 33.6, 50.8, 69.7, 88.0, 104.9, 119.2, 130.3, 138.5], "energy_meV_per_formula_unit": [0.0, 9.1, 41.4, 90.6, 134.8, 153.7, 135.4, 91.0, 42.6, 11.6, 2.9], "largest_force_left_eV_per_A": 0.04}}, "top": {"r²SCAN+rVV10": {"a_b_c_A": [5.346, 5.141, 4.867], "angles_deg": [90.1, 90.0, 90.0], "volume_per_cation_site_A3": 33.44, "by_element": {"Sc": {"coordination": 5.4, "bond_A": 2.112, "bader_charge_e": 2.11}, "Hf": {"coordination": 6.3, "bond_A": 2.139, "bader_charge_e": 2.72}, "Zr": {"coordination": 6.3, "bond_A": 2.156, "bader_charge_e": 2.68}, "O": {"coordination": 3.2, "bond_A": 2.135, "bader_charge_e": -1.35}}, "mean_anion_shifts_from_fluorite_A": {"tetragonal_along_a": 0.353, "polar_along_c": 0.601, "antipolar_along_c": 0.601}, "mean_stress_in_the_plane_GPa": 9.0}, "gap_eV": {"r²SCAN+rVV10": 3.63, "HSE06": 4.79}}}}, "easiest_uniform_route": {"r²SCAN+rVV10": "with the layers changing roles", "LDA": "with the layers changing roles", "HSE06": "with the layers changing roles"}, "lowest_free_path_found": {"search": "PET-MAD relaxed 14 paths, towards 3 reversed states. The one that was kept, by its r²SCAN+rVV10 top, began as the route with the layers changing roles, taken as a moving front. It has 2 high summits in PET-MAD, of which r²SCAN+rVV10 refined 1.", "barrier_meV_per_formula_unit": {"r²SCAN+rVV10": 14.8, "r²SCAN": 9.0, "PBEsol": 12.8, "LDA": 19.4, "HSE06": 7.0}, "PET-MAD": {"deepest_well_on_the_way_under_both_polar_states_meV_per_formula_unit": 75}, "r²SCAN+rVV10": {"barrier_eV_per_cell": 0.47, "barrier_over_the_lowest_uniform_one": 0.81, "rows_of_oxygen_at_the_top": {"under a fifth of the way": 13, "on their way": 3, "over four fifths of the way": 0}}, "top": {"r²SCAN+rVV10": {"a_b_c_A": [5.346, 5.141, 5.047], "angles_deg": [89.7, 92.3, 90.0], "volume_per_cation_site_A3": 34.64, "by_element": {"Sc": {"coordination": 5.8, "bond_A": 2.13, "bader_charge_e": 2.12}, "Hf": {"coordination": 6.4, "bond_A": 2.122, "bader_charge_e": 2.73}, "Zr": {"coordination": 6.4, "bond_A": 2.143, "bader_charge_e": 2.69}, "O": {"coordination": 3.3, "bond_A": 2.134, "bader_charge_e": -1.36}}, "mean_anion_shifts_from_fluorite_A": {"tetragonal_along_a": 0.381, "polar_along_c": 0.191, "antipolar_along_c": 0.258}, "mean_stress_in_the_plane_GPa": 5.5}, "gap_eV": {"r²SCAN+rVV10": 4.03, "HSE06": 5.17}}}, "changes": {"from": "Hf0.5Zr0.5O2 with Sc on 6.25% of the cation sites and compensating vacancies on 1.56% of the O sites, as a (001) film at 0% biaxial strain", "the barrier to uniform reversal by the tetragonal structure, in meV per formula unit": {"r²SCAN+rVV10": -10.4, "LDA": -0.1, "HSE06": -22.0, "methods_agree_on_the_sign": "too close to tell among these, but there is no value in r²SCAN and PBEsol"}, "the barrier to uniform reversal with the layers changing roles, in meV per formula unit": "Not compared, as the two cases' bands pass by different structures halfway.", "the barrier to uniform reversal across the cation planes, in meV per formula unit": {"r²SCAN+rVV10": 2.0, "r²SCAN": 7.7, "PBEsol": 1.1, "LDA": -6.7, "HSE06": 8.8, "methods_agree_on_the_sign": "no"}, "the barrier on the lowest free path found, in meV per formula unit": {"r²SCAN+rVV10": -18.1, "r²SCAN": -23.5, "PBEsol": -17.1, "LDA": -13.2, "HSE06": -27.3, "methods_agree_on_the_sign": "yes", "note": "The other case's record lists a doubt on this. The two paths lead to different reversed states, by different routes, which the methods can rank differently."}, "the polarisation that reverses by the tetragonal structure, in μC/cm²": {"r²SCAN+rVV10": -6.9, "r²SCAN": -7.8, "PBEsol": -6.8, "LDA": -5.5, "methods_agree_on_the_sign": "yes"}, "the polarisation that reverses across the cation planes, in μC/cm²": {"r²SCAN+rVV10": 2.3, "r²SCAN": 3.3, "PBEsol": 2.3, "LDA": 0.8, "methods_agree_on_the_sign": "yes"}}, "r²SCAN+rVV10_structure_at_the_top_with_the_layers_changing_roles": {"cell_A": [[10.691, 0.0, 0.0], [0.0, 10.281, 0.0], [-0.409, 0.036, 10.084]], "fractional_positions": {"Sc": "0.0098 0.0058 0.0008; 0.2218 0.5145 0.2757", "Hf": "0.0261 0.0123 0.5027; 0.9813 0.2591 0.7674; 0.0129 0.5080 0.4994; 0.9860 0.7526 0.2550; 0.2751 0.2395 0.5038; 0.2638 0.7420 0.4976; 0.5004 0.2358 0.2592; 0.4852 0.2648 0.7705; 0.5160 0.5143 0.0048; 0.5106 0.5100 0.4911; 0.4825 0.7554 0.2616; 0.7359 0.9891 0.7706; 0.7613 0.2396 0.9973; 0.7779 0.2362 0.5055; 0.7681 0.7357 0.0030", "Zr": "0.9856 0.2425 0.2469; 0.0196 0.5129 0.0059; 0.9796 0.7438 0.7519; 0.2316 0.0101 0.2518; 0.2328 0.9855 0.7650; 0.2504 0.2320 0.9822; 0.2317 0.5091 0.7467; 0.2651 0.7377 0.0052; 0.5091 0.0091 0.9999; 0.5264 0.0114 0.5089; 0.4820 0.7399 0.7482; 0.7405 0.0059 0.2493; 0.7359 0.4969 0.2601; 0.7301 0.5084 0.7473; 0.7656 0.7420 0.4951", "O": "0.1386 0.1448 0.1246; 0.1171 0.1479 0.3774; 0.1795 0.1111 0.6166; 0.1092 0.1385 0.8685; 0.0853 0.3976 0.1722; 0.1744 0.4062 0.4395; 0.0622 0.4085 0.6741; 0.1688 0.3994 0.9165; 0.1449 0.6411 0.1272; 0.1090 0.6401 0.3751; 0.1367 0.6424 0.6214; 0.1104 0.6391 0.8741; 0.0645 0.9102 0.1774; 0.1780 0.9029 0.4185; 0.0635 0.9029 0.6757; 0.1683 0.8981 0.9308; 0.3847 0.1401 0.1234; 0.3704 0.1071 0.3752; 0.4323 0.1471 0.6158; 0.3584 0.1120 0.8679; 0.4118 0.3575 0.3920; 0.3144 0.3458 0.6783; 0.4132 0.3523 0.9368; 0.4039 0.6251 0.1229; 0.3605 0.6191 0.3729; 0.3857 0.6060 0.6210; 0.3608 0.6092 0.8747; 0.3199 0.8547 0.1747; 0.4301 0.8460 0.4341; 0.3160 0.8395 0.6706; 0.4174 0.8535 0.9158; 0.6389 0.1427 0.1284; 0.6231 0.1436 0.3816; 0.6808 0.1113 0.6221; 0.6067 0.1375 0.8757; 0.5568 0.4025 0.1759; 0.6712 0.3997 0.4297; 0.5614 0.4091 0.6678; 0.6616 0.3954 0.9147; 0.6537 0.6243 0.1214; 0.6089 0.6373 0.3703; 0.6339 0.6412 0.6198; 0.6109 0.6424 0.8752; 0.5631 0.9116 0.1747; 0.6764 0.9002 0.4155; 0.5650 0.9042 0.6820; 0.6688 0.9011 0.9371; 0.8846 0.1108 0.1237; 0.8690 0.1050 0.3771; 0.9293 0.1393 0.6168; 0.8554 0.1169 0.8689; 0.8159 0.3457 0.1688; 0.9214 0.3529 0.4125; 0.8136 0.3471 0.6771; 0.9194 0.3497 0.9343; 0.9013 0.6185 0.1232; 0.8610 0.6116 0.3719; 0.8859 0.6085 0.6229; 0.8583 0.6067 0.8744; 0.8151 0.8406 0.1791; 0.9314 0.8454 0.4306; 0.8139 0.8423 0.6727; 0.9138 0.8491 0.9186"}}, "notes_on_the_results": {"doubts": ["In r²SCAN the band by the tetragonal structure doubles back, so its top (26.0 meV per formula unit) isn't counted as this route's barrier.", "In PBEsol the band by the tetragonal structure doubles back, so its top (30.5 meV per formula unit) isn't counted as this route's barrier.", "In r²SCAN+rVV10 the band with the layers changing roles passes through a structure 51 meV per formula unit below both polar states. The barrier that is given counts from the start, and the climb out of that structure is larger.", "In PET-MAD the free path passes through a structure 75 meV per formula unit below both polar states. The barrier that is given counts from the start, and the climb out of that structure is larger.", "On the free path HSE06 has only a point at the r²SCAN+rVV10 top, and is much lower there. Its own top may lie elsewhere on that path and be higher."]}, "run_times": ["tighter r²SCAN+rVV10 relaxations of the phases in our DFT code, 5 runs (95 atoms): 45 to 159 s each on 8 vCPUs (AMD EPYC, Intel Xeon).", "one route's r²SCAN+rVV10 relaxations and elastic bands in our DFT code, with starts and steps from PET-MAD, 4 runs (95 atoms): 599 to 3,543 s each on 8 vCPUs (AMD EPYC, Intel Xeon).", "a search for paths with PET-MAD, and its r²SCAN+rVV10 saddles in our DFT code, 2 runs (95 atoms): 1,332 to 2,649 s each on 16 vCPUs (AMD EPYC, Intel Xeon).", "r²SCAN+rVV10 single points in our DFT code, with a search for lower electronic states and Bader charges (95 atoms): 2,557 s on 8 vCPUs (AMD EPYC 9755).", "the phases, bands and saddle relaxed again in r²SCAN, in our DFT code, with steps from PET-MAD (95 atoms): 5,864 s on 8 vCPUs (Intel Xeon).", "tighter r²SCAN relaxations of the phases in our DFT code (95 atoms): 404 s on 8 vCPUs (Intel Xeon).", "r²SCAN single points in our DFT code, with a search for lower electronic states (95 atoms): 907 s on 8 vCPUs (AMD EPYC).", "the phases, bands and saddle relaxed again in PBEsol, in our DFT code, with steps from PET-MAD (95 atoms): 1,458 s on 8 vCPUs (AMD EPYC).", "tighter PBEsol relaxations of the phases in our DFT code (95 atoms): 253 s on 8 vCPUs (Intel Xeon).", "PBEsol single points in our DFT code, with a search for lower electronic states (95 atoms): 697 s on 8 vCPUs (Intel Xeon).", "the phases, bands and saddle relaxed again in LDA, in our DFT code, with steps from PET-MAD (95 atoms): 4,058 s on 8 vCPUs (Intel Xeon).", "tighter LDA relaxations of the phases in our DFT code (95 atoms): 429 s on 8 vCPUs (Intel Xeon).", "LDA single points in our DFT code, with a search for lower electronic states (95 atoms): 418 s on 8 vCPUs (Intel Xeon).", "HSE06 single points in our DFT code, with a search for lower electronic states (95 atoms): 3,277 s on 16 vCPUs (AMD EPYC).", "r²SCAN+rVV10 single points in our DFT code, with a search for lower electronic states and Berry phases (95 atoms): 3,486 s on 8 vCPUs (AMD EPYC).", "r²SCAN single points in our DFT code, with a search for lower electronic states and Berry phases (95 atoms): 7,937 s on 8 vCPUs (Intel Xeon).", "PBEsol single points in our DFT code, with a search for lower electronic states and Berry phases (95 atoms): 679 s on 8 vCPUs (AMD EPYC).", "LDA single points in our DFT code, with a search for lower electronic states and Berry phases (95 atoms): 851 s on 8 vCPUs (AMD EPYC).", "HSE06 single points in our DFT code, with a search for lower electronic states, 2 runs (95 atoms): 66 to 87 s each on one H100."]}